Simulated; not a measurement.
{"formula": "Nd2Zn17", "space_group": "R-3m", "property": "electron–phonon coupling and superconductivity", "method": {"name": "Harmonic phonons and their coupling to the electrons by linear response in r²SCAN, without spin–orbit coupling, and then the isotropic Eliashberg equations, with an assumed μ* of 0.13, the conventional value (arXiv:cond-mat/9604124), which we take at the phonons' root mean square energy", "program": "our DFT code", "known_error": "In our tests on 39 superconductors it gave 0.3 to 5.5 times the measured transition temperature, and typically 1.3 times, on 20 its λ was typically 1.5 times the value inferred from experiment, and a few metals that hardly superconduct, or don't, got transitions of up to 12 K, but no crystal in those tests has 4f moments."}, "notes": ["The mesh of phonons stands for a supercell 11 Å wide. The electrons' smearing of 0.4 eV, with which the phonons were calculated, can hide a weak charge-density wave. For the sums over the Fermi surface, the phonons and their coupling were interpolated onto a much denser mesh.", "With an eighth of the points on the mesh for the Fermi surface, λ comes out within 1%. The full mesh's density of states is within 3% of the converged one. The phonons' own mesh wasn't refined. At q = (0, 0, 1.5) and q = (0.5, 0, 0.5) in the reciprocal axes of the cell that is given, where a distortion would double the primitive cell, the phonons are merely interpolated, so an instability there could be missed.", "The 4f moments of Nd, which would break the pairs and could remove any transition, are left out.", "A transition temperature of zero means that none was found down to 0.1 K.", "The remaining notes are on the crystal's structure and ground state.", "Nd is calculated as trivalent, with its 4f electrons held in the core, so their moment and levels are left out. Its PAW file is pslibrary's, regenerated with an added f projector that was set by agreement with VASP."], "values": {"electron_phonon_coupling_lambda": 0.27, "lambda_by_the_element_that_moves": {"Nd": 0.04, "Zn": 0.24}, "three_lowest_branches_share_of_lambda_percent": 10, "most_strongly_coupled_share_of_the_zone_that_gives_half_of_lambda_percent": 48, "superconducting_temperature_without_4f_moments_K": 0.0, "superconducting_temperature_at_other_mu_star_without_4f_moments_K": {"0.10": 0, "0.16": 0}, "superconducting_temperature_anisotropic_without_4f_moments_K": 0.0, "sommerfeld_coefficient_with_phonon_enhancement_mJ_per_K2_per_mol_of_formula_units": 11, "states_of_both_spins_at_fermi_level_per_eV_per_atom": 0.2, "plasma_energy_eV": 4.3, "root_mean_square_fermi_speed_1e6_m_per_s": 0.75, "coupling_weighted_logarithmic_mean_phonon_energy_meV": 14, "coupling_weighted_root_mean_square_phonon_energy_meV": 16, "lambda_times_mean_square_phonon_energy_meV2": 67, "phonon_energy_below_which_half_of_lambda_lies_meV": 14, "highest_phonon_energy_meV": 32}, "structure": {"cell": {"a": 8.937, "c": 13.08}, "sites": [["Nd", "6c", 0, 0, 0.3357], ["Zn", "6c", 0, 0, 0.0983], ["Zn", "9d", 0.5, 0, 0.5], ["Zn", "18f", 0.2918, 0, 0], ["Zn", "18h", 0.1633, 0.8367, 0.488]], "relaxed_in": "r²SCAN", "starting_structure": "a measured one from the Crystallography Open Database"}, "ground_state": {"method": "r²SCAN", "program": "our DFT code", "energy_above_hull_meV_per_atom": 0, "magnetic_order_without_4f_moments": "none"}, "run_times": {"this_property": ["Our DFT code, r²SCAN single point (19 atoms, 32 k-points): 12 s on 4 vCPUs (Intel Xeon).", "Our DFT code, r²SCAN single point (19 atoms, 400 k-points): 12 s on 16 vCPUs (Intel Xeon).", "Our DFT code, r²SCAN relaxation (19 atoms, 175 k-points, 4 steps): 19 s on 16 vCPUs (Intel Xeon).", "Our DFT code, r²SCAN DFPT electron–phonon coupling with its ground state, Boltzmann resistivity and Eliashberg equations (19 atoms, 108 k-points, 4-point q-mesh, 2,048-point fine k- and q-mesh): 87 min on 60 vCPUs (Intel Xeon).", "Together these used 87 vCPU-hours."]}}